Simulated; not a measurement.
{"step": "CH3CHCH2* → CH2CHCH2* + H*", "face": "NiSi₂(111)", "about": "Part of a network of reactions for the thermal atomic layer deposition of NiSi2 on itself. The slab was cut from the crystal at rev-vdW-DF2's lattice (a = 5.437 Å), and is 10.9 Å thick, with its lowest 50% of atoms held and Si outermost. In rev-vdW-DF2 it had the lowest surface energy of 18 endings of 9 low-index faces that aren't polar, each in its smallest cell, at chemical potentials midway between those of the film's equilibria with its two neighbouring solids. In rev-vdW-DF2's tests of this slab with Cl, CO and an adatom, a finer k-mesh than the energies' moved an energy of adsorption by up to 0.02 eV (2.5%), a wider cell (where the site was the same) by 0.009 eV (1.1%), and more held layers by 0.01 eV (1.2%), where the percentages are of those energies' mean size.", "method": "Plane-wave PAW DFT in our DFT code. rev-vdW-DF2 made the structures and vibrations, from starts that learned potentials proposed, and r²SCAN+rVV10, optB88-vdW and RPBE are single points on those structures. optB88-vdW is close kin to rev-vdW-DF2, so their agreement shows little, and RPBE has no dispersion, so it binds large fragments too weakly. A star marks what is adsorbed. Each fragment is alone in its cell on a clean face, where a film that grows is crowded and rough. Energies are electronic, with no zero-point energy unless they say so. The slab is Ni36Si72, with its lowest 54 atoms held, in a cell of 1.15 nm² by 27.5 Å, with a dipole correction. Its k-mesh is 2×2 shifted for structures and 3×3 shifted for energies, which are extrapolated from a Gaussian smearing of 0.2 eV. Each energy had a search for lower electronic states. rev-vdW-DF2's also tested for a magnet, and the other methods have spin only where it found one. Wavenumbers are with the slab held still, so by the reduced mass the stretch of a bond to one of its atoms is too low, by up to about half where that atom is much the lighter. Reactants and products are each at their lowest found, and apart, from runs that aren't among those timed here. Free molecules and solids were relaxed in rev-vdW-DF2 too, in cells and meshes of their own, and each method has one cutoff for them and the slab. Atoms count as bonded within 1.22 times the sum of their covalent radii plus 0.1 Å, and hollows of different stacking aren't told apart.", "search": "The learned potential PET-MAD began 18 scans and 40 guesses with the bonds half made, and refined the lowest, which it also tried at 24 other places. Another learned potential climbed from 32 copies of the lowest tops. DFT tried 2 of the lowest paths, and a lower one may exist. Moves between sites and conformers are taken to be faster than the step. One calculator jumped between all these structures, which is the likely cause of any warning on its trajectory's energy.", "known_errors": ["Against 15 barriers of small molecules on Ru, Rh, Ir and NiAl, derived from measurements (three are those of functionals that match molecular beams, one of them RPBE), the mean absolute error was 0.41 eV (46% of the mean size) in rev-vdW-DF2, 0.50 (55%) in r²SCAN+rVV10, 0.35 (39%) in optB88-vdW and 0.16 (18%) in RPBE. On average rev-vdW-DF2 put the 7 from the gas 0.56 eV (77%) too low, the 5 splittings on the surface 0.29 eV (31%) too low and the 3 recombinations 0.28 eV (22%) too high. In rev-vdW-DF2, 29 differences between them of over 0.2 eV (0.87 on average) were 58% off, and 86% had the right sign. So rev-vdW-DF2 missed our pass mark (0.2 eV and 25%, with differences under 50% off and 85% right in sign). RPBE met it. Trends between faces are barely tested. No measured case had a halogen, a precursor or a large ligand, or was on Mo or a silicide.", "A random 162 steps were searched again on PET-MAD alone, about three times as hard and from another seed. In rev-vdW-DF2 its top was over 0.1 eV lower (about 14% of a typical barrier) in 24, and that much higher in 11. Only 10 of the lower ones were converged saddles that lead to the products, and those were at most 0.5 eV lower.", "As a test of the program alone, VASP made r²SCAN+rVV10 single points on the same structures for 1099 steps of smaller fragments without spin. Its barriers differed from our DFT code's by a mean 0.004 eV (0.6% of their mean size), and by at most 0.03."], "outcome": "The top is a saddle that was converged on DFT's forces, with a negative curvature along its mode. DFT relaxations from its two sides gave the structures before and after it. Those could stop at 0.05 eV/Å, so either may be a shelf and no true minimum.", "top_above_the_reactants_eV": {"rev-vdW-DF2": 0.86, "r²SCAN+rVV10": 0.85, "optB88-vdW": 0.89, "RPBE": 0.83, "range": "0.06 eV, 7% of their mean size (0.04 eV without RPBE)"}, "top_above_the_free_molecule_eV": {"rev-vdW-DF2": -0.21, "r²SCAN+rVV10": -0.38, "optB88-vdW": -0.21, "RPBE": 0.5, "range": "0.88 eV, 271% of their mean size (0.17 eV without RPBE)", "signs": "differ, but only by RPBE's"}, "reaction_energy_eV": {"rev-vdW-DF2": 0.15, "r²SCAN+rVV10": 0.06, "optB88-vdW": 0.13, "RPBE": 0.24, "range": "0.18 eV, 124% of their mean size (0.09 eV without RPBE)", "signs": "agree"}, "rates": {"about": "By transition-state theory, at kT/h over the highest in free energy of the top and the two sides, with no tunnelling, diffusion or count of equivalent paths. Where two fragments meet, a constant is per site, and is to be multiplied by both coverages. The adsorbate's atoms vibrate harmonically on a rigid slab, with imaginary modes and those under 50 cm⁻¹ raised to that, which understates the entropy of what is loosely bound.", "°C": [200, 300, 400], "forward": {"rev-vdW-DF2_zero_point_change_to_the_top_eV": -0.17, "rev-vdW-DF2_prefactor_over_the_top_at_300_°C_per_s": "1.2e+13", "log10_rate_constant_per_s": {"rev-vdW-DF2": [5.6, 7.0, 8.0], "r²SCAN+rVV10": [5.7, 7.1, 8.0], "optB88-vdW": [5.3, 6.7, 7.8], "RPBE": [5.9, 7.3, 8.2], "range": [0.6, 0.6, 0.4], "range_without_RPBE": [0.4, 0.4, 0.2]}}, "backward": {"rev-vdW-DF2_zero_point_change_to_the_top_eV": -0.07, "rev-vdW-DF2_prefactor_over_the_top_at_300_°C_per_s": "8.4e+13", "log10_rate_constant_per_s": {"rev-vdW-DF2": [6.9, 8.2, 9.1], "r²SCAN+rVV10": [6.1, 7.6, 8.6], "optB88-vdW": [6.4, 7.8, 8.8], "RPBE": [8.2, 9.3, 10.1], "range": [2.1, 1.7, 1.5], "range_without_RPBE": [0.8, 0.6, 0.5]}}, "from_the_gas": {"about": "Of an ideal gas that is trapped at every collision, and then either leaves or takes this step, on 15 sites a nm².", "collisions_per_site_and_s_at_10_Pa": [12000.0, 11000.0, 10000.0], "log10_chance_per_collision": {"rev-vdW-DF2": [-1.6, -2.0, -2.3], "r²SCAN+rVV10": [-0.2, -0.6, -1.1], "optB88-vdW": [-1.5, -2.0, -2.3], "RPBE": [-9.1, -8.3, -7.6], "range": [8.9, 7.7, 6.5], "range_without_RPBE": [1.4, 1.4, 1.2]}}}, "in_rev-vdW-DF2": {"apart": {"CH3CHCH2*": "C to 1 Si (×2)", "CH2CHCH2*": "C to 1 Si (×3)", "H*": "H to 1 Si"}, "along_the_path": {"before": {"eV_against_the_top_on_the_structures_mesh": -0.15, "parting_C6–H7_Å": 1.11, "bonded": "no bond to the slab"}, "top": {"eV_against_the_top_on_the_structures_mesh": 0.0, "parting_C6–H7_Å": 1.38, "bonded": "C to 1 Si; H to 1 Si"}, "after": {"eV_against_the_top_on_the_structures_mesh": -0.45, "parting_C6–H7_Å": 2.69, "bonded": "C to 1 Si; H to 1 Si"}}, "at_the_top": {"bonds_to_the_slab_Å": {"C1–Si(s)": [1.99], "H7–Si(s)": [1.74]}, "own_bonds_Å": {"C1–H2": 1.1, "C1–H3": 1.1, "C1–C4": 1.46, "C4–H5": 1.09, "C4–C6": 1.4, "C6–H7": 1.38, "C6–H8": 1.09, "C6–H9": 1.1}, "bader_charge_e": -0.55, "bader_charges_e": {"C1": -0.53, "H2": 0.04, "H3": 0.03, "C4": -0.02, "H5": 0.03, "C6": -0.06, "H7": -0.13, "H8": 0.04, "H9": 0.04}, "work_function_eV": {"clean": 4.74, "with_it": 4.27}, "largest_move_of_a_slab_atom_Å": 0.08, "wavenumbers_cm-1": "789i 70 128 139 248 329 390 449 549 713 790 872 929 999 1031 1115 1188 1220 1299 1370 1411 1522 2933 2993 2999 3047 3084", "structure_Å": "C1 0.00 0.00 2.00; H2 -0.10 1.06 2.29; H3 -0.93 -0.55 2.22; C4 1.19 -0.63 2.54; H5 2.09 -0.01 2.63; C6 1.32 -2.00 2.78; H7 1.67 -2.64 1.61; H8 2.19 -2.33 3.36; H9 0.41 -2.58 2.94; Si(s) 0.03 0.09 0.02; Si(s) 1.95 -3.23 -0.01"}}, "notes": ["No barrier was sought between the gas and its adsorbed state."], "run_times": ["a search for a fragment's poses with the learned potential PET-MAD (117 atoms): 932 s on 16 vCPUs (Intel Xeon).", "a search for a step's saddles with the learned potential PET-MAD (117 atoms): 2,876 s on 16 vCPUs (Intel Xeon).", "rev-vdW-DF2 search for a saddle and its ends in our DFT code, with the learned potential PET-MAD choosing the steps (117 atoms): 872 s on 16 vCPUs (AMD EPYC).", "rev-vdW-DF2 relaxation of a slab in our DFT code (108 atoms): 33 s on 16 vCPUs (AMD EPYC).", "rev-vdW-DF2 single point on a slab in our DFT code, with a search for lower electronic states, 3 runs (108 to 117 atoms): 26 to 305 s each on 16 vCPUs (AMD EPYC).", "r²SCAN+rVV10 single point on a slab in our DFT code, with a search for lower electronic states, 2 runs (108 to 117 atoms): 128 to 205 s each on 16 vCPUs (AMD EPYC).", "optB88-vdW single point on a slab in our DFT code, with a search for lower electronic states, 2 runs (108 to 117 atoms): 47 to 67 s each on 16 vCPUs (AMD EPYC).", "RPBE single point on a slab in our DFT code, with a search for lower electronic states, 2 runs (108 to 117 atoms): 38 to 45 s each on 16 vCPUs (AMD EPYC).", "searches for saddles and their ends with a learned potential, and not DFT (117 atoms): 27 s on one shared H100.", "rev-vdW-DF2 force constants of an adsorbate by finite differences in our DFT code, 2 runs (117 atoms): 352 to 684 s each on 16 vCPUs (AMD EPYC)."]}